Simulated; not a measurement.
{"material": "ZrO2 with Si on 6.25% of the cation sites, as a (001) film at -2% biaxial strain", "wanted": "its permittivity, stiffness and piezoelectric constants", "series": ["Fluorite oxides with 2 Si on cation sites, in a cell of 32 formula units, as a (001) film at -2% strain: the host changes", "ZrO2 with 2 Si on cation sites, in a cell of 32 formula units, as a (001) film: the strain changes", "ZrO2 with 2 X on cation sites, in a cell of 32 formula units, as a (001) film at -2% strain: the element X changes", "ZrO2 with n Si on cation sites, in a cell of 32 formula units, as a (001) film at -2% strain: the number n changes"], "method": "Plane-wave PAW DFT in our DFT code, at 0 K, in a neutral periodic cell of 32 formula units, Zr30Si2O64, with a smooth cutoff centred at 570 eV (510 in HSE06). Structures were searched with the learned potential PET-MAD, and relaxed on the forces of r²SCAN+rVV10. The cations are in one fixed quasi-random arrangement. The search for the tetragonal phase leans against forms in which Hf and Zr lose their eighth bond, so such a form can lie lower. The film is a bulk cell with no surfaces, whose plane is held at this strain from the same composition's stress-free polar phase (positive is tensile). It can stretch and shear out of that plane. The other phases are clamped to that plane, each in the lowest of the orientations that fit it best. One that wasn't found may last in an orientation that fits less well. Values in r²SCAN, PBEsol and LDA are each relaxed again in that functional, on its own lattice. Gaps are between the last filled and the first empty level on four k-points that include Γ, after a search for lower electronic states, and HSE06's are on the r²SCAN+rVV10 structures. Optical permittivities and Born charges are by perturbation theory, on k-points that our DFT code refines. The ions' harmonic response, the stiffness and the Berry phases are by finite differences on the k-point (¼, ¼, ¼).", "definitions": "Permittivities are relative and at fixed strain, stiffnesses are at fixed field, and piezoelectric constants are the proper ones. All are those of one domain, with no part from moving walls, hopping defects or a change of phase. Axes 1, 2 and 3 are x, y and z, which lie along or near each cell's a, b and c. In the polar phase a is the long axis, and c points along the polarisation as counted from the fluorite structure. The tetragonal phase has a cell like the fluorite's, and its fourfold axis is that of its largest shift, which is usually a. d33f is along the normal of the film, with the plane across it clamped. A mean is a third of the trace. Stiffnesses are the slopes of the stress in the strained state, and C13 is that of σ3. The effective polar frequency is that at which one vibration with all the Born charges' strength would give the ions' part of the permittivity. The shifts are means along axis 3, for a field or a strain along it, and linearity is tested only there. Coordinations are Hoppe's effective ones.", "known_errors": ["Mean errors of r²SCAN+rVV10 against measurements at room temperature, with marks that were set beforehand: monoclinic and polar fluorites' static permittivity, 17% on 4 values (mark 25%); bulk yttria-stabilised zirconia's static permittivity, 21% on 4 values (mark 20%) and 44% on 1 change with doping, which misses; doped tetragonal and cubic films' static permittivity, 41% on 6 values (mark 25%), which misses; yttria-stabilised zirconia's optical permittivity, 9% on 1 value (mark 10%).", "For HfO2 and its alloys alone, the sizes were off by these amounts: static permittivity −31 to +145% (8 values).", "For ZrO2 and its alloys alone, the sizes were off by these amounts: static permittivity −11 to +27% (6 values); optical permittivity +9% (1 value).", "Laboratories differ by up to about half on these permittivities. Stiffnesses, piezoelectric constants, strained films and uncompensated vacancies weren't checked against measurements.", "Against denser k-meshes, in one or two doped cells, the semilocal permittivities, stiffnesses and e33 moved by 0.2% at most, and the shears' e by under 2%, but the one k-point splits tetragonal HfO2's two equal principal values by up to 6%.", "In 16 polar cells VASP, along our DFT code's patterns of shifts, differed on average by 2.9% in the ions' part of ε33, 3.7% in e33 and 0.6% in C33.", "In 3 doped hafnias, the standard deviation between two or three quasi-random arrangements was 0 to 2% in the monoclinic phase's mean static permittivity, 1 to 5% in the polar one's, 18 to 39% in the tetragonal one's and 7 to 43% in e33.", "In 5 doped zirconias, the standard deviation between two or three quasi-random arrangements was 0 to 1% in the monoclinic phase's mean static permittivity, 1 to 10% in the polar one's, 2 to 7% in the tetragonal one's and 3 to 32% in e33."], "doubts": ["Some of these results are doubtful; see the notes after them."], "phases": {"polar orthorhombic (Pca2₁)": {"mean_static_permittivity": {"r²SCAN+rVV10": 25.8, "r²SCAN": 26.2, "PBEsol": 30.1, "LDA": 30.5}, "static_permittivity_normal_to_the_film": {"r²SCAN+rVV10": 32.5, "r²SCAN": 32.6, "PBEsol": 39.5, "LDA": 42.2}, "static_permittivity_11_22_33": {"r²SCAN+rVV10": [18.9, 26.0, 32.5], "r²SCAN": [19.3, 26.8, 32.6], "PBEsol": [20.6, 30.2, 39.5], "LDA": [19.6, 29.5, 42.2]}, "mean_optical_permittivity": {"r²SCAN+rVV10": 4.94, "r²SCAN": 4.92, "PBEsol": 5.42, "LDA": 5.4}, "e33_C_per_m2": {"r²SCAN+rVV10": -1.16, "r²SCAN": -1.01, "PBEsol": -1.54, "LDA": -1.96}, "e31_C_per_m2": {"r²SCAN+rVV10": -0.92, "r²SCAN": -1.15, "PBEsol": -1.44, "LDA": -1.28}, "e32_C_per_m2": {"r²SCAN+rVV10": -1.92, "r²SCAN": -1.75, "PBEsol": -2.71, "LDA": -3.39}, "e15_C_per_m2": {"r²SCAN+rVV10": -0.11, "r²SCAN": -0.19, "PBEsol": -0.2, "LDA": -0.14}, "e24_C_per_m2": {"r²SCAN+rVV10": 1.03, "r²SCAN": 1.01, "PBEsol": 1.19, "LDA": 1.29}, "d33f_pm_per_V": {"r²SCAN+rVV10": -2.94, "r²SCAN": -2.62, "PBEsol": -3.91, "LDA": -4.82}, "C11_C22_C33_GPa": {"r²SCAN+rVV10": [370, 388, 413], "r²SCAN": [351, 389, 410], "PBEsol": [364, 372, 400], "LDA": [395, 382, 421]}, "C23_C13_C12_GPa": {"r²SCAN+rVV10": [144, 125, 164], "r²SCAN": [144, 116, 155], "PBEsol": [147, 121, 164], "LDA": [153, 141, 179]}, "C44_C55_C66_GPa": {"r²SCAN+rVV10": [75, 54, 106], "r²SCAN": [76, 45, 101], "PBEsol": [75, 58, 107], "LDA": [78, 62, 116]}, "gap_eV": {"r²SCAN+rVV10": 4.18, "r²SCAN": 4.2, "PBEsol": 3.78, "LDA": 3.77, "HSE06": 5.32}, "lattice_constants_A": {"r²SCAN+rVV10": [5.2, 4.948, 5.126], "r²SCAN": [5.222, 4.958, 5.137], "PBEsol": [5.184, 4.938, 5.101], "LDA": [5.132, 4.904, 5.067]}, "what_explains_them_in_r²SCAN+rVV10": {"angles_deg": [90.1, 90.8, 90.0], "volume_per_cation_site_A3": 32.97, "density_g_per_cm3": 6.008, "by_element": {"Si": {"coordination": 4.9, "bond_A": 1.735, "bader_charge_e": 3.31, "mean_born_charge_e": 4.18, "shift_against_O_pm_per_MV_per_cm": 0.45, "shift_against_O_pm_per_percent_of_strain": 0.52}, "Zr": {"coordination": 6.5, "bond_A": 2.122, "bader_charge_e": 2.69, "mean_born_charge_e": 5.35, "shift_against_O_pm_per_MV_per_cm": 1.19, "shift_against_O_pm_per_percent_of_strain": -0.98}, "O": {"coordination": 3.1, "bond_A": 2.075, "bader_charge_e": -1.36, "mean_born_charge_e": -2.64}}, "mean_stress_in_the_plane_GPa": -8.4, "anions'_mean_polar_shift_A": 0.234, "effective_polar_frequency_per_cm": 303, "ions'_part_of_the_permittivity_33": {"linear": 27.5, "between fields of ±1 MV/cm": 27.7}, "with_the_ions_clamped": {"e33_C_per_m2": 0.6, "C33_GPa": 470}, "ions'_part_of_e33_C_per_m2": {"linear": -1.76, "between strains of ±0.5%": -1.76}}}, "tetragonal (P4₂/nmc)": {"orientation": "It has its fourfold axis in the film's plane.", "mean_static_permittivity": {"r²SCAN+rVV10": 34.3, "r²SCAN": 36.0, "PBEsol": 36.5, "LDA": 33.2}, "static_permittivity_normal_to_the_film": {"r²SCAN+rVV10": 42.6, "r²SCAN": 44.1, "PBEsol": 45.2, "LDA": 39.4}, "static_permittivity's_principal_values": {"r²SCAN+rVV10": [19.5, 39.2, 44.2], "r²SCAN": [19.2, 42.9, 45.9], "PBEsol": [20.8, 41.3, 47.4], "LDA": [23.0, 35.8, 40.8]}, "mean_optical_permittivity": {"r²SCAN+rVV10": 4.98, "r²SCAN": 4.95, "PBEsol": 5.44, "LDA": 5.45}, "gap_eV": {"r²SCAN+rVV10": 4.59, "r²SCAN": 4.62, "PBEsol": 4.06, "LDA": 4.07, "HSE06": 5.74}, "lattice_constants_A": {"r²SCAN+rVV10": [5.2, 4.948, 5.107], "r²SCAN": [5.222, 4.958, 5.119], "PBEsol": [5.184, 4.938, 5.095], "LDA": [5.132, 4.904, 5.059]}, "share_of_Hf_and_Zr_with_eight_bonds_of_those_that_vacancies_allow": {"r²SCAN+rVV10": 0.87, "r²SCAN": 0.8, "PBEsol": 0.87, "LDA": 1.0}, "what_explains_them_in_r²SCAN+rVV10": {"angles_deg": [89.8, 88.6, 90.0], "volume_per_cation_site_A3": 32.84, "density_g_per_cm3": 6.031, "by_element": {"Si": {"coordination": 4.0, "bond_A": 1.672, "bader_charge_e": 3.31, "mean_born_charge_e": 3.89, "shift_against_O_pm_per_MV_per_cm": 0.19}, "Zr": {"coordination": 6.5, "bond_A": 2.132, "bader_charge_e": 2.69, "mean_born_charge_e": 5.41, "shift_against_O_pm_per_MV_per_cm": 1.54}, "O": {"coordination": 3.0, "bond_A": 2.073, "bader_charge_e": -1.37, "mean_born_charge_e": -2.66}}, "mean_stress_in_the_plane_GPa": -6.1, "anions'_mean_tetragonal_shift_along_a_b_c_A": [0.29, 0.0, 0.1], "effective_polar_frequency_per_cm": 256, "ions'_part_of_the_permittivity_33": {"linear": 37.4, "between fields of ±1 MV/cm": 37.5}}}, "monoclinic (P2₁/c)": {"orientation": "It has its long axis (when stress-free) along the film's normal and its twofold axis in the film's plane.", "mean_static_permittivity": {"r²SCAN+rVV10": 19.0, "r²SCAN": 19.4, "PBEsol": 19.6, "LDA": 19.2}, "static_permittivity_normal_to_the_film": {"r²SCAN+rVV10": 17.2, "r²SCAN": 17.6, "PBEsol": 18.2, "LDA": 17.4}, "static_permittivity's_principal_values": {"r²SCAN+rVV10": [16.6, 18.3, 22.1], "r²SCAN": [16.8, 18.6, 22.8], "PBEsol": [17.8, 18.7, 22.5], "LDA": [17.1, 18.4, 22.1]}, "mean_optical_permittivity": {"r²SCAN+rVV10": 4.76, "r²SCAN": 4.74, "PBEsol": 5.19, "LDA": 5.2}, "gap_eV": {"r²SCAN+rVV10": 4.51, "r²SCAN": 4.5, "PBEsol": 3.97, "LDA": 3.81, "HSE06": 5.64}, "lattice_constants_A": {"r²SCAN+rVV10": [5.2, 4.948, 5.438], "r²SCAN": [5.222, 4.958, 5.453], "PBEsol": [5.184, 4.938, 5.425], "LDA": [5.132, 4.904, 5.36]}, "what_explains_them_in_r²SCAN+rVV10": {"angles_deg": [90.0, 100.0, 90.0], "volume_per_cation_site_A3": 34.44, "density_g_per_cm3": 5.75, "by_element": {"Si": {"coordination": 4.0, "bond_A": 1.661, "bader_charge_e": 3.3, "mean_born_charge_e": 3.9, "shift_against_O_pm_per_MV_per_cm": 0.26}, "Zr": {"coordination": 6.5, "bond_A": 2.121, "bader_charge_e": 2.68, "mean_born_charge_e": 5.3, "shift_against_O_pm_per_MV_per_cm": 0.48}, "O": {"coordination": 3.0, "bond_A": 2.067, "bader_charge_e": -1.36, "mean_born_charge_e": -2.61}}, "mean_stress_in_the_plane_GPa": -5.5, "effective_polar_frequency_per_cm": 358, "ions'_part_of_the_permittivity_33": {"linear": 12.5, "between fields of ±1 MV/cm": 12.5}}}}, "changes": {"from": "ZrO2 with Si on 6.25% of the cation sites, as a (001) film at 0% biaxial strain", "the tetragonal phase's static permittivity normal to the film, with its fourfold axis in the film's plane": {"PBEsol": 0.1, "methods_agree_on_the_sign": "no", "note": "In at least one method the other case's tetragonal cell is far from its pure phase."}, "the monoclinic phase's static permittivity normal to the film, with its long axis (when stress-free) along the film's normal and its twofold axis in the film's plane": {"r²SCAN+rVV10": 0.1, "r²SCAN": 0.1, "PBEsol": 0.4, "LDA": 0.6, "methods_agree_on_the_sign": "too close to tell"}}, "r²SCAN+rVV10_structure_of_the_polar_phase": {"cell_A": [[10.4, 0.0, 0.0], [0.0, 9.895, 0.0], [-0.141, -0.026, 10.251]], "fractional_positions": {"Si": "0.9484 0.0375 0.0206; 0.7867 0.5053 0.7362", "Zr": "0.9879 0.9869 0.4927; 0.0167 0.7644 0.7532; 0.0160 0.7594 0.2352; 0.9792 0.4899 0.9892; 0.9920 0.4946 0.5039; 0.0088 0.2346 0.7367; 0.0153 0.2590 0.2535; 0.7632 0.9870 0.7539; 0.7588 0.0007 0.2504; 0.7392 0.7467 0.9867; 0.7392 0.7578 0.4958; 0.7724 0.4914 0.2582; 0.7247 0.2728 0.0001; 0.7405 0.2693 0.5205; 0.4957 0.9899 0.9994; 0.4879 0.9895 0.5027; 0.5170 0.7431 0.7473; 0.5194 0.7537 0.2466; 0.4743 0.4889 0.0063; 0.4861 0.4936 0.5047; 0.5113 0.2540 0.7541; 0.5196 0.2613 0.2609; 0.2672 0.9812 0.7561; 0.2706 0.9908 0.2475; 0.2362 0.7601 0.9980; 0.2357 0.7587 0.4972; 0.2568 0.4880 0.7483; 0.2633 0.4878 0.2499; 0.2276 0.2476 0.9963; 0.2426 0.2542 0.4990", "O": "0.8579 0.8416 0.8566; 0.8857 0.8608 0.6134; 0.8629 0.8565 0.3594; 0.9154 0.8930 0.0976; 0.9246 0.5876 0.8090; 0.8141 0.5927 0.5865; 0.9327 0.5975 0.3355; 0.8286 0.6079 0.0927; 0.8220 0.3892 0.8684; 0.8893 0.3767 0.6398; 0.8713 0.3535 0.3828; 0.8842 0.3596 0.1217; 0.9291 0.0878 0.8666; 0.8448 0.1174 0.6153; 0.9288 0.0952 0.3292; 0.8194 0.1095 0.0838; 0.6148 0.8783 0.8690; 0.6399 0.8958 0.6204; 0.6154 0.8951 0.3701; 0.6537 0.8839 0.1181; 0.6869 0.6238 0.8113; 0.5675 0.6652 0.5635; 0.6831 0.6556 0.3236; 0.5691 0.6563 0.0638; 0.5814 0.3669 0.8976; 0.6543 0.4062 0.6562; 0.6230 0.3969 0.3916; 0.6321 0.4000 0.1372; 0.6753 0.1428 0.8426; 0.5807 0.1599 0.5829; 0.6850 0.1589 0.3450; 0.5766 0.1471 0.0986; 0.3717 0.8463 0.8748; 0.3870 0.8517 0.6258; 0.3687 0.8540 0.3743; 0.4006 0.8604 0.1236; 0.4274 0.5841 0.8220; 0.3174 0.5898 0.5736; 0.4337 0.5883 0.3221; 0.3145 0.5907 0.0793; 0.3435 0.3548 0.8755; 0.3901 0.3553 0.6257; 0.3693 0.3572 0.3778; 0.3819 0.3467 0.1281; 0.4295 0.0894 0.8302; 0.3259 0.0905 0.5785; 0.4329 0.0959 0.3328; 0.3200 0.0855 0.0678; 0.1212 0.8908 0.8755; 0.1354 0.8947 0.6236; 0.1156 0.8934 0.3739; 0.1578 0.8702 0.1388; 0.1718 0.6458 0.8302; 0.0721 0.6587 0.5787; 0.1789 0.6548 0.3243; 0.0667 0.6515 0.0681; 0.0903 0.3744 0.8699; 0.1364 0.3841 0.6222; 0.1179 0.3943 0.3743; 0.1314 0.3833 0.1203; 0.1774 0.1517 0.8139; 0.0748 0.1546 0.5640; 0.1839 0.1592 0.3194; 0.0643 0.1302 0.0805"}}, "notes_on_the_results": {"doubts": ["The methods disagree widely on the polar phase's e33, in C/m²: from -1.96 to -1.01.", "In every method the monoclinic cell lies 31 to 33% of the way from the pure phase to the tetragonal phase, so its permittivity can be far from an undistorted one's."]}, "run_times": ["one phase's search with PET-MAD, and its r²SCAN+rVV10 relaxations in our DFT code, 6 runs (96 atoms): 314 to 563 s each on 4 vCPUs (AMD EPYC).", "one phase's r²SCAN+rVV10 relaxations in our DFT code as a clamped film, with starts and steps from PET-MAD, 3 runs (96 atoms): 261 to 449 s each on 8 vCPUs (AMD EPYC, Intel Xeon).", "r²SCAN+rVV10 relaxations and responses to fields and strains, for 3 phases, in our DFT code (96 atoms): 5,131 s on 16 vCPUs (Intel Xeon).", "the phases relaxed again in r²SCAN, in our DFT code, with steps from PET-MAD (96 atoms): 309 s on 8 vCPUs (AMD EPYC).", "r²SCAN relaxations and responses to fields and strains, for 3 phases, in our DFT code (96 atoms): 976 s on 16 vCPUs (AMD EPYC).", "the phases relaxed again in PBEsol, in our DFT code, with steps from PET-MAD (96 atoms): 301 s on 8 vCPUs (AMD EPYC).", "PBEsol relaxations and responses to fields and strains, for 3 phases, in our DFT code (96 atoms): 1,115 s on 16 vCPUs (AMD EPYC).", "the phases relaxed again in LDA, in our DFT code, with steps from PET-MAD (96 atoms): 522 s on 8 vCPUs (Intel Xeon).", "LDA relaxations and responses to fields and strains, for 3 phases, in our DFT code (96 atoms): 899 s on 16 vCPUs (AMD EPYC).", "HSE06 single points in our DFT code, with a search for lower electronic states (96 atoms): 949 s on 16 vCPUs (Intel Xeon)."]}